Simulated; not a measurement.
{"series": "Li through monolayer 1H-MoS₂ with no defect, under biaxial tension", "what_changes": "the strain", "about": "These values are gathered from the members' own records, and the series may have further members that aren't given here. A pair of members is compared in the methods that have both. The methods disagree on it if two put it in opposite orders, each by more than any stated margin, and it's otherwise too close to tell if one is within that margin. Signs are counted likewise. A percentage is null where the mean size is within the margin. Agreement between methods doesn't show that they're right.", "quantities": [{"quantity": "the barrier for one neutral atom to pass through, from where it lands on the upper face (0 where it falls into the opening; a low one can hide a deep trap, as it leaves out the energy to get away), in eV", "methods_and_checks": ["Plane-wave PAW DFT in our DFT code, on a neutral, free-standing sheet. r²SCAN+rVV10 (in TaS₂ and NbS₂, rev-vdW-DF2) relaxed the minima and paths, which the learned potential PET-MAD-S 1.6 proposed, and the other functionals are single points at its structures. The barriers are unchecked, as we found no measured one for a metal's passage through a known opening. Against related measurements, mostly on supported sheets or bulk crystals, r²SCAN+rVV10 missed two of our marks. Taking a top under the free atom's energy plus 0.3 eV as passable, it gave 4 of 5 reported outcomes (3 of them inferred with DFT's help), but not the only one that was blocked, Au at bilayer silica. For K on graphene it gave a binding 46% (0.46 eV) stronger, and a height just over 7% lower, than those on graphite, against marks of 25% and 7%. It met our marks on 6 bond lengths in graphene's holes (1.2% off on average; 4 are EXAFS fits of N-doped carbon powders) and on adatoms' sites and magnetism (5 of 6 right, but not Co's site). The search can miss a lower path or minimum. A second one, with other random starts and twice the effort, moved 5 of 58 random cases' barriers by over 0.1 eV: one down by 0.4 eV (53%), and four up by 8 to 14%. Another learned potential led DFT to a barrier over 0.1 eV lower in 2 of 27 (by 4 to 5%), and to such a deeper minimum in 1 of 28 (by 7% of its binding). Cells about twice as large moved 10 barriers by 0.05 eV on average (1.5% of their mean, but 45% of the smallest), and their binding energies by up to 7%, though the cases that depend most on the k-mesh weren't among them. In 4 cases VASP, on the same structures, differed by up to 0.02 eV in the barrier (at most 8%) and up to 0.13 eV in the binding energy (29% of that one)."], "members": [{"member": "0%", "r²SCAN+rVV10": 4.26, "HSE06+rVV10": 3.94, "rev-vdW-DF2": 4.39, "RPBE": 4.32}, {"member": "2%", "note": "In r²SCAN+rVV10 the cell's moment is 1 μB at the upper landing and 3 at the top, so the barrier assumes that the spin changes freely on the way. The program couldn't confirm that the top is a first-order saddle.", "r²SCAN+rVV10": 3.84, "HSE06+rVV10": 3.5, "rev-vdW-DF2": 4.01, "RPBE": 3.92}, {"member": "4%", "note": "In r²SCAN+rVV10 the cell's moment is 1 μB at the upper landing and 3 at the top, so the barrier assumes that the spin changes freely on the way.", "r²SCAN+rVV10": 3.43, "HSE06+rVV10": 3.07, "rev-vdW-DF2": 3.64, "RPBE": 3.54}, {"member": "6%", "note": "In r²SCAN+rVV10 the cell's moment is 1 μB at the upper landing and 3 at the top, so the barrier assumes that the spin changes freely on the way.", "HSE06+rVV10": 2.67, "rev-vdW-DF2": 3.2, "RPBE": 3.1}]}, {"quantity": "the atom's binding energy in the deepest minimum that was found at the opening with the sheet's atoms in their places, from the free atom (positive where it binds), in eV", "methods_and_checks": ["Plane-wave PAW DFT in our DFT code, on a neutral, free-standing sheet. r²SCAN+rVV10 (in TaS₂ and NbS₂, rev-vdW-DF2) relaxed the minima and paths, which the learned potential PET-MAD-S 1.6 proposed, and the other functionals are single points at its structures. The barriers are unchecked, as we found no measured one for a metal's passage through a known opening. Against related measurements, mostly on supported sheets or bulk crystals, r²SCAN+rVV10 missed two of our marks. Taking a top under the free atom's energy plus 0.3 eV as passable, it gave 4 of 5 reported outcomes (3 of them inferred with DFT's help), but not the only one that was blocked, Au at bilayer silica. For K on graphene it gave a binding 46% (0.46 eV) stronger, and a height just over 7% lower, than those on graphite, against marks of 25% and 7%. It met our marks on 6 bond lengths in graphene's holes (1.2% off on average; 4 are EXAFS fits of N-doped carbon powders) and on adatoms' sites and magnetism (5 of 6 right, but not Co's site). The search can miss a lower path or minimum. A second one, with other random starts and twice the effort, moved 5 of 58 random cases' barriers by over 0.1 eV: one down by 0.4 eV (53%), and four up by 8 to 14%. Another learned potential led DFT to a barrier over 0.1 eV lower in 2 of 27 (by 4 to 5%), and to such a deeper minimum in 1 of 28 (by 7% of its binding). Cells about twice as large moved 10 barriers by 0.05 eV on average (1.5% of their mean, but 45% of the smallest), and their binding energies by up to 7%, though the cases that depend most on the k-mesh weren't among them. In 4 cases VASP, on the same structures, differed by up to 0.02 eV in the barrier (at most 8%) and up to 0.13 eV in the binding energy (29% of that one)."], "members": [{"member": "0%", "r²SCAN+rVV10": 1.9, "HSE06+rVV10": 1.93, "rev-vdW-DF2": 1.72, "RPBE": 1.41}, {"member": "2%", "note": "The program couldn't confirm that the top is a first-order saddle.", "r²SCAN+rVV10": 2.23, "HSE06+rVV10": 2.29, "rev-vdW-DF2": 2.03, "RPBE": 1.72}, {"member": "4%", "r²SCAN+rVV10": 2.53, "HSE06+rVV10": 2.63, "rev-vdW-DF2": 2.31, "RPBE": 2.01}, {"member": "6%", "r²SCAN+rVV10": 2.81, "HSE06+rVV10": 2.99, "rev-vdW-DF2": 2.55, "RPBE": 2.24}], "agreement": {"margin": 0.1, "all methods": {"on_each_member's_sign": {"agree": 4, "disagree": 0}, "on_each_pair's_order": {"agree": 6, "disagree": 0}}, "HSE06+rVV10 against r²SCAN+rVV10": {"on_each_member's_sign": {"agree": 4, "disagree": 0}, "on_each_pair's_order": {"agree": 6, "disagree": 0}, "mean_difference": 0.0925, "mean_absolute_difference_as_percent_of_the_mean_size": 3.9, "mean_absolute_difference_in_changes_between_members_as_percent_of_their_mean_size": 16.2}, "rev-vdW-DF2 against r²SCAN+rVV10": {"on_each_member's_sign": {"agree": 4, "disagree": 0}, "on_each_pair's_order": {"agree": 6, "disagree": 0}, "mean_difference": -0.215, "mean_absolute_difference_as_percent_of_the_mean_size": 9.1, "mean_absolute_difference_in_changes_between_members_as_percent_of_their_mean_size": 8.6}, "RPBE against r²SCAN+rVV10": {"on_each_member's_sign": {"agree": 4, "disagree": 0}, "on_each_pair's_order": {"agree": 6, "disagree": 0}, "mean_difference": -0.522, "mean_absolute_difference_as_percent_of_the_mean_size": 22.1, "mean_absolute_difference_in_changes_between_members_as_percent_of_their_mean_size": 8.3}}}]}